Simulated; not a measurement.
{"property": "formation energy and charge levels of a defect in a 2D semiconductor or insulator", "host": "monolayer MoSe₂ (2H)", "formula": "MoSe2", "defect": "Cu on a site of Mo beside O on a site of Se", "symbol": "Cu_Mo–O_Se", "series": ["Atoms on a site of Mo, beside O on a site of Se, in monolayer MoSe₂, with what is put in changing", "Monolayers with Cu on the site of a cation beside O on the site of an anion, with the host changing"], "method": "Plane-wave PAW DFT in our DFT code, on a free-standing monolayer that repeats only in its plane, with no symmetry and no vibrations. r²SCAN+rVV10 made 115 rough relaxations in a cell of 48 sites at one k-point, from different sites, remade bonds, random moves and net spins, and from the lowest neutral shapes among 120 relaxations in a learned potential. The search had no starts from the learned potential PET-MAD. In 3,051 other cases its starts gave a neutral form over 0.1 eV (4% of a typical gap) below the other first starts' in 1.0%, and such a form of another defect in 2.4%. That test covered only neutral states. r²SCAN+rVV10 relaxed the lowest few at each charge in the main cell of 108 sites at Γ, and HSE06, which has no dispersion here, relaxed the lowest few of those, and each charge's shape at the next. r²SCAN+rVV10 also tried HSE06's lowest. rev-vdW-DF2 relaxed only r²SCAN+rVV10's lowest, or failing that HSE06's. Each of these three functionals has its own lattice, which is held. Forces were brought under 0.025 eV/Å. The charges from −2 to +2 were tried. The screened hybrid is a single point on HSE06's structure. It is r²SCAN with a share of exact exchange that follows the sheet's calculated screening, from 6% at short range to 100% at long range. Spin–orbit coupling is only in the values that name it, which are single points with any moment along the normal. Each listed charge's lowest state in the main cell was tested by our DFT code's search for lower electronic states. A charged cell is corrected to a lone defect by our own form of the dielectric-slab correction (after Komsa and others, Phys. Rev. X 4, 031044), with r²SCAN+rVV10's static polarisabilities and the far atoms' potentials.", "lab_check_and_known_error": "This kind missed its lab check for levels, sites and ionisation energies, and passed it for the type of doping. The levels were measured by tunnelling in Mo and W dichalcogenides on substrates, while these sheets are free, and are themselves uncertain by 0.1 to 0.35 eV. With spin–orbit shifts added, HSE06's one-electron levels missed 21 measured depths by 0.30 eV on average (14% of the gap, against a mark of 10%), mostly by being shallower, and ordered 87% of clearly different pairs rightly. Its charge transition levels missed 12 by 0.29 eV (15%), the screened hybrid's by 0.27 (14%), and both ordered only 55% rightly. HSE06 had the measured type of doping in 24 of 26 cases, and the site, shape or spin in 10 of 14, some of them measured on thicker crystals, and two hosts' ionisation energies missed by 3% on average. Before doubtful measurements were set aside those were 25 of 29, 10 of 15 and, for three hosts, 6%. No formation energy was checked against a measurement. In r²SCAN+rVV10, and mostly in Mo and W dichalcogenides, a cell about twice as large moved formation energies and levels by 0.02 eV on average (under 1% of the mean energy or gap), though a shallow carrier's can move by 0.2. In that functional VASP repeated 49 formation energies to 0.02 eV on average (0.7% of their mean size), and 99 levels to under 0.01 eV (0.3% of the gap). In 59 cases from across this kind, a search with three times the starts found an HSE06 state that was over 0.1 eV lower (4% of a typical gap) at 10 of 195 charges, by up to 0.85 eV, though at none in a Mo or W dichalcogenide.", "definitions": "A defect counts as named while its guests stay near their sites and no other atom leaves its own by most of a bond. Other defects of the same atoms, such as swaps, weren't searched in full. Charge transition levels are thermodynamic, between the lowest shapes and spins found at each charge, and include the weakly screened energy of charging a sheet in vacuum. Of the band gaps, only the screened hybrid's and G₀W₀'s have that energy too, so a level just beyond another method's edge (a negative depth) can be inside a free sheet's gap. The screened hybrid's depths can be a few tenths of an eV too large, as its gap is mostly wider than G₀W₀'s and lacks spin–orbit coupling. A substrate or a dielectric would narrow the gap, and make donors and acceptors shallower. A carrier spreads over the cell if its mean weight on the outer half of the atoms is over 60% of that on all. A charge that is only such a carrier isn't counted, and a method that doesn't hold a charge has no value for its levels. A defect that is positive at mid-gap acts as a donor, and one that is negative as an acceptor, while a neutral one may still be a deep trap. There two charges are given where a level lies within 0.1 eV, and a neutral defect's spread carrier counts as given up. The screening length is 2π times the in-plane polarisability. One-electron levels are Kohn–Sham eigenvalues above that method's valence band, aligned by the far atoms with no charge correction. They're among the ten bands on either side of the last filled one, less those that spread over the cell. Without spin or spin–orbit coupling each holds two electrons. HSE06's solid reservoirs have r²SCAN+rVV10's cells, which are scaled to its own minimum unless they hold layers, chains or molecules. In a limit that is rich in one of the host's elements, the monolayer sets the other's, and no further compound is considered. A method in which the monolayer is unstable against its elements has no such limits. Heights count from the bent sheet, and nearest atoms are in Å from the defect's middle, with z along the normal. Moments are Hirshfeld's. A small v is a vacancy.", "notes": ["Cu_Mo–O_Se(+1) has another spin within 0.05 eV in HSE06, so its spin is undecided.", "Cu_Mo–O_Se(0) has another spin within 0.05 eV in HSE06, so its spin is undecided.", "Cu_Mo–O_Se(0) has opposed moments in HSE06, which favours them, so it may be a broken-symmetry stand-in for the true spin state. Its largest moment is 0.6 μB there, and 0.5 in r²SCAN+rVV10.", "Cu_Mo–O_Se(-2) is counted, in r²SCAN+rVV10 and the runs that start from it, with a net spin of 1 μB.", "Cu_Mo–O_Se(-2) has another spin within 0.05 eV in HSE06, so its spin is undecided.", "In HSE06 the level to the charge +2 lies well inside the valence band, and isn't listed.", "In the screened hybrid the charge -2 is stable over less than 0.15 eV, which is within the method's error."], "host_values": {"lattice_constants_Å": {"HSE06": [3.281], "r²SCAN+rVV10": [3.304], "rev-vdW-DF2": [3.304]}, "bonds_in_HSE06_Å": {"Mo–Se": [2.51]}, "band_gap_eV": {"HSE06": 1.98, "screened hybrid": 2.44, "r²SCAN+rVV10": 1.57, "rev-vdW-DF2": 1.49, "r²SCAN+rVV10 with spin–orbit coupling": 1.46, "G₀W₀ from r²SCAN, on HSE06's structure": 2.18}, "valence_band_from_the_vacuum_eV": {"HSE06": -5.72, "screened hybrid": -5.99, "r²SCAN+rVV10": -5.58, "rev-vdW-DF2": -5.53, "r²SCAN+rVV10 with spin–orbit coupling": -5.48}, "static_screening_length_in_r²SCAN+rVV10_Å": 49.5, "carriers_trapped_by_the_perfect_sheet": {"about": "In the same cells and methods, the sheet with no defect was searched for a pair of holes or of electrons that traps itself, from joined atoms and broken bonds, and in HSE06 for a single carrier, from a few distortions. A positive depth means that they are lower trapped than in the band, and a negative one that the state is metastable. No barrier to trapping was calculated, and none of this was checked against a measurement.", "states": [{"carriers": "an electron", "structure_in_HSE06": "No bond is made or broken. The largest moment is 0.53 μB, on Mo.", "transition": "(0/-1)", "below_the_conduction_band_eV": {"HSE06": -0.29, "screened hybrid": -0.07}}]}, "formation_energy_eV_per_formula_unit": {"HSE06": -2.31, "r²SCAN+rVV10": -2.05, "rev-vdW-DF2": -1.85}}, "formation_energy_when_neutral_eV": {"from fcc Cu, O₂ gas, bcc Mo and solid Se (P3_121)": {"HSE06": 3.95, "r²SCAN+rVV10": 3.22, "rev-vdW-DF2": 3.04}, "on the two limits": "They are lower bounds, since a guest's own compounds with the host's elements may form first, which can raise them by several eV.", "Mo-rich, with Cu from fcc Cu and O from O₂ gas": {"HSE06": 2.8, "r²SCAN+rVV10": 2.2, "rev-vdW-DF2": 2.12}, "Se-rich, with Cu from fcc Cu and O from O₂ gas": {"HSE06": 1.64, "r²SCAN+rVV10": 1.18, "rev-vdW-DF2": 1.2}}, "energy_to_part_it_into_its_two_neutral_defects_eV": {"HSE06": 0.07, "r²SCAN+rVV10": 0.1, "rev-vdW-DF2": 0.25}, "charge_with_the_Fermi_level_at_mid_gap": {"HSE06": "0 or -1", "screened hybrid": "0 or -1", "r²SCAN+rVV10": "0", "rev-vdW-DF2": "0"}, "charges_stable_within_the_gap": {"HSE06": [1, 0, -1], "screened hybrid": [1, 0, -1, -2]}, "charge_transition_levels": [{"transition": "(+1/0)", "from_the_vacuum_eV": {"HSE06": -5.46, "screened hybrid": -5.45, "r²SCAN+rVV10": -5.46, "rev-vdW-DF2": -5.43, "r²SCAN+rVV10 with spin–orbit coupling": -5.45}, "above_the_valence_band_eV": {"HSE06": 0.27, "screened hybrid": 0.53, "r²SCAN+rVV10": 0.12, "rev-vdW-DF2": 0.1, "r²SCAN+rVV10 with spin–orbit coupling": 0.03}, "below_the_conduction_band_eV": {"HSE06": 1.71, "screened hybrid": 1.9, "r²SCAN+rVV10": 1.45, "rev-vdW-DF2": 1.39, "r²SCAN+rVV10 with spin–orbit coupling": 1.43}}, {"transition": "(0/-1)", "from_the_vacuum_eV": {"HSE06": -4.69, "screened hybrid": -4.67, "r²SCAN+rVV10": -4.66, "rev-vdW-DF2": -4.55, "r²SCAN+rVV10 with spin–orbit coupling": -4.66}, "above_the_valence_band_eV": {"HSE06": 1.04, "screened hybrid": 1.32, "r²SCAN+rVV10": 0.92, "rev-vdW-DF2": 0.99, "r²SCAN+rVV10 with spin–orbit coupling": 0.82}, "below_the_conduction_band_eV": {"HSE06": 0.94, "screened hybrid": 1.12, "r²SCAN+rVV10": 0.65, "rev-vdW-DF2": 0.51, "r²SCAN+rVV10 with spin–orbit coupling": 0.64}}, {"transition": "(-1/-2)", "caution": "Some of these results are doubtful; see the notes after them.", "from_the_vacuum_eV": {"HSE06": -3.67, "screened hybrid": -3.64, "r²SCAN+rVV10": -3.69, "rev-vdW-DF2": -3.83, "r²SCAN+rVV10 with spin–orbit coupling": -3.68}, "above_the_valence_band_eV": {"HSE06": 2.06, "screened hybrid": 2.35, "r²SCAN+rVV10": 1.89, "rev-vdW-DF2": 1.71, "r²SCAN+rVV10 with spin–orbit coupling": 1.8}, "below_the_conduction_band_eV": {"HSE06": -0.08, "screened hybrid": 0.09, "r²SCAN+rVV10": -0.32, "rev-vdW-DF2": -0.21, "r²SCAN+rVV10 with spin–orbit coupling": -0.34}, "notes_on_the_results": {"caution": ["In the screened hybrid the perfect sheet's own level for trapped electrons is deeper than this one or within 0.2 eV of it, so in this step the defect holds them little better, if at all. At the charge -2, r²SCAN+rVV10 has another shape or spin than HSE06, and rev-vdW-DF2 starts from that."]}}], "agreement_of_the_methods": "HSE06, r²SCAN+rVV10 and rev-vdW-DF2 agree on the sign of the formation energy from the elements, and span 0.91 eV, or 23% of the largest. HSE06, screened hybrid, r²SCAN+rVV10 and rev-vdW-DF2 agree on its charge at mid-gap, though a level lies close to there. From the vacuum, the 4 functionals' (+1/0) levels span 0.03 eV, or 2% of HSE06's gap. From the vacuum, the 4 functionals' (0/-1) levels span 0.14 eV, or 7% of HSE06's gap. From the vacuum, the 4 functionals' (-1/-2) levels span 0.19 eV, or 10% of HSE06's gap.", "states": [{"charge": 1, "method": "HSE06", "net_spin_μB": 2, "structure": "One Cu lies 0.25 Å along the normal and 0.36 Å sideways from a site of Mo, with 5 Se at 2.39, 2.45, 2.48, 2.52 and 2.59 Å and 4 Mo at 3.03, 3.06, 3.31 and 3.42 Å. One O lies 0.58 Å inwards and 0.33 Å sideways from a site of Se, with 2 Mo at 1.89 and 1.99 Å. The two sites are 2.52 Å apart. The Cu and the O are 2.91 Å apart.", "largest_moments_μB": ["Mo 0.47", "Mo 0.36", "Cu 0.30", "Se 0.26", "Se 0.19", "Se 0.18", "Se 0.17"], "Bader_charges_e": ["Cu +0.46", "O -1.03"], "one_electron_levels_in_the_gap_eV": {"HSE06": ["0.12: up, filled, 58% on Mo, 37% on Se", "0.82: up, empty, 55% on Mo, 38% on Se, 6% on Cu", "0.99: up, empty, 63% on Mo, 27% on Se, 5% on O", "1.77: up, empty, 77% on Mo, 22% on Se", "0.89: down, empty, 47% on Mo, 44% on Se, 9% on Cu", "0.98: down, empty, 60% on Mo, 32% on Se, 6% on Cu", "1.24: down, empty, 64% on Se, 20% on Cu, 16% on Mo", "1.31: down, empty, 64% on Mo, 29% on Se, 5% on Cu"], "r²SCAN+rVV10 with spin–orbit coupling": ["0.11: filled", "0.39: empty", "0.48 (×2): empty", "0.51: empty", "0.67: empty", "0.75: empty", "1.27: empty"]}, "charge_correction_eV": 0.68, "nearest_atoms": ["Cu -0.03 -1.29 -0.31", "O 0.03 1.29 1.04", "Mo -1.42 1.95 0.03", "Mo 1.59 1.94 -0.02", "Se 1.60 -1.82 1.47", "Se -1.79 -1.99 -1.78", "Se -1.63 -1.88 1.53", "Se 1.81 -1.94 -1.80", "Se 0.05 0.88 -1.73", "Mo -1.68 -3.82 -0.10", "Mo 1.72 -3.78 -0.11", "Se 1.66 3.81 1.66", "Se -1.58 3.82 1.68", "Se -3.14 0.94 1.64", "Se 3.24 0.95 1.62", "Mo -3.31 -0.98 -0.02", "Mo 3.36 -0.92 -0.07", "Mo 0.03 4.76 -0.01", "Se 0.03 -4.74 -1.73", "Se 0.03 -4.68 1.55"], "next_states_found": [{"higher_by_eV": {"HSE06": 0.03}, "net_spin_μB": 2, "structure": "One Cu lies 0.46 Å sideways from a site of Mo, with 4 Se at 2.35 Å and 4 Mo at 2.99, 3.01, 3.29 and 3.40 Å. From it, that site's other neighbours are 1 Se at 3.16 Å. One O lies 0.70 Å inwards and 0.29 Å sideways from a site of Se, with 2 Mo at 1.89 and 2.00 Å. The two sites are 2.51 Å apart. The Cu and the O are 2.81 Å apart."}, {"higher_by_eV": {"HSE06": 0.04}, "net_spin_μB": 0, "structure": "One Cu lies 0.27 Å along the normal and 0.38 Å sideways from a site of Mo, with 5 Se at 2.40, 2.46 (×2), 2.49 and 2.59 Å and 3 Mo at 3.01, 3.05 and 3.30 Å. One O lies 0.57 Å inwards and 0.34 Å sideways from a site of Se, with 2 Mo at 1.90 and 1.99 Å. The two sites are 2.51 Å apart. The Cu and the O are 2.95 Å apart. Its moments are opposed (a broken-symmetry state), so this isn't a true gap between multiplets."}]}, {"charge": 0, "method": "HSE06", "net_spin_μB": 1, "structure": "One Cu lies 0.49 Å sideways from a site of Mo, with 4 Se at 2.33 Å and 4 Mo at 2.98 (×2) and 3.37 (×2) Å. From it, that site's other neighbours are 1 Se at 3.27 Å. One O lies 0.73 Å inwards and 0.27 Å sideways from a site of Se, with 2 Mo at 1.94 Å. The two sites are 2.52 Å apart. The Cu and the O are 2.80 Å apart.", "largest_moments_μB": ["Mo 0.60", "Mo 0.60", "Mo -0.39", "Mo -0.38", "Mo 0.32", "Mo 0.31"], "Bader_charges_e": ["Cu +0.48", "O -1.05"], "one_electron_levels_in_the_gap_eV": {"HSE06": ["0.23: up, filled, 66% on Mo, 31% on Se", "0.29: up, filled, 61% on Mo, 34% on Se", "1.08: up, empty, 62% on Mo, 30% on Se, 8% on Cu", "1.12: up, empty, 71% on Se, 21% on Cu, 8% on Mo", "1.65: up, empty, 74% on Mo, 24% on Se", "0.18: down, filled, 51% on Se, 44% on Mo, 5% on Cu", "1.11: down, empty, 71% on Se, 20% on Cu, 9% on Mo", "1.29: down, empty, 68% on Mo, 28% on Se", "1.65: down, empty, 67% on Mo, 27% on Se", "1.91: down, empty, 73% on Mo, 26% on Se"], "r²SCAN+rVV10 with spin–orbit coupling": ["0.17 (×2): filled", "0.28: filled", "0.58 (×3): empty", "0.75: empty", "1.04: empty", "1.26: empty"]}, "nearest_atoms": ["Cu 0.00 -1.33 -0.04", "O 0.00 1.33 0.84", "Mo -1.50 2.08 -0.13", "Mo 1.50 2.08 -0.13", "Se 1.64 -1.81 -1.62", "Se -1.64 -1.81 -1.62", "Se 1.62 -1.78 1.58", "Se -1.62 -1.78 1.58", "Se 0.00 1.29 -2.00", "Mo 1.70 -3.77 -0.01", "Mo -1.70 -3.77 -0.01", "Se 3.13 1.09 1.56", "Se -1.60 3.91 1.58", "Se -3.13 1.09 1.57", "Se 1.60 3.91 1.58", "Mo -3.34 -0.85 -0.03", "Mo 3.34 -0.86 -0.03", "Mo 0.00 4.90 -0.08", "Se 0.00 -4.67 -1.64", "Se 0.00 -4.65 1.64"], "next_states_found": [{"higher_by_eV": {"HSE06": 0.01}, "net_spin_μB": 3, "structure": "One Cu lies 0.06 Å along the normal and 0.46 Å sideways from a site of Mo, with 4 Se at 2.34 Å and 4 Mo at 3.01 (×2) and 3.38 (×2) Å. From it, that site's other neighbours are 1 Se at 3.09 Å. One O lies 0.68 Å inwards and 0.28 Å sideways from a site of Se, with 2 Mo at 1.94 Å. The two sites are 2.51 Å apart. The Cu and the O are 2.83 Å apart."}, {"higher_by_eV": {"HSE06": 0.01}, "net_spin_μB": 3, "structure": "One Cu lies 0.22 Å along the normal and 0.37 Å sideways from a site of Mo, with 5 Se at 2.42 (×2), 2.48 (×2) and 2.64 Å and 4 Mo at 3.02 (×2) and 3.39 (×2) Å. One O lies 0.60 Å inwards and 0.30 Å sideways from a site of Se, with 2 Mo at 1.95 Å. The two sites are 2.51 Å apart. The Cu and the O are 2.89 Å apart."}]}, {"charge": -1, "method": "HSE06", "net_spin_μB": 4, "structure": "One Cu lies 0.18 Å along the normal and 0.35 Å sideways from a site of Mo, with 5 Se at 2.41 (×2), 2.46 (×2) and 2.74 Å and 4 Mo at 3.06 (×2) and 3.36 (×2) Å. One O lies 0.62 Å inwards and 0.32 Å sideways from a site of Se, with 2 Mo at 1.95 Å. The two sites are 2.51 Å apart. The Cu and the O are 2.84 Å apart.", "largest_moments_μB": ["Mo 0.49", "Mo 0.48", "Cu 0.45", "Mo 0.41", "Mo 0.40", "Mo 0.34", "Mo 0.34"], "Bader_charges_e": ["Cu +0.53", "O -1.05"], "one_electron_levels_in_the_gap_eV": {"HSE06": ["0.26: up, filled, 48% on Mo, 45% on Se, 6% on Cu", "0.39: up, filled, 51% on Mo, 43% on Se, 6% on Cu", "0.42: up, filled, 65% on Se, 25% on Mo, 10% on Cu", "0.52: up, filled, 63% on Mo, 27% on Se, 6% on O", "1.70: up, empty, 75% on Mo, 24% on Se", "0.10: down, filled, 49% on Se, 38% on Mo, 7% on O, 6% on Cu", "1.43: down, empty, 53% on Mo, 39% on Se, 8% on Cu", "1.52: down, empty, 64% on Mo, 30% on Se", "1.78: down, empty, 69% on Mo, 25% on Se", "1.86: down, empty, 62% on Se, 26% on Cu, 12% on Mo"], "r²SCAN+rVV10 with spin–orbit coupling": ["0.03: filled", "0.24: filled", "0.39: filled", "0.49 (×2): filled", "0.99 (×2): empty", "1.20 (×2): empty", "1.32: empty"]}, "charge_correction_eV": 0.75, "nearest_atoms": ["Cu 0.00 -1.28 -0.25", "O 0.00 1.28 0.98", "Mo 1.50 1.97 -0.05", "Mo -1.50 1.97 -0.05", "Se 1.61 -1.84 1.52", "Se -1.61 -1.84 1.52", "Se 1.75 -1.95 -1.77", "Se -1.75 -1.95 -1.77", "Se 0.00 0.98 -1.81", "Mo 1.69 -3.82 -0.08", "Mo -1.69 -3.82 -0.08", "Se -1.61 3.82 1.64", "Se 1.61 3.82 1.64", "Se 3.16 0.96 1.59", "Se -3.16 0.96 1.59", "Mo -3.34 -0.95 -0.05", "Mo 3.34 -0.96 -0.05", "Mo 0.00 4.79 -0.03", "Se 0.00 -4.74 -1.70", "Se 0.00 -4.69 1.57"], "next_states_found": [{"higher_by_eV": {"HSE06": 0.05}, "net_spin_μB": 2, "structure": "One Cu lies 0.13 Å along the normal and 0.43 Å sideways from a site of Mo, with 5 Se at 2.41 (×2), 2.44 (×2) and 2.92 Å and 4 Mo at 2.99, 3.01, 3.33 and 3.41 Å. One O lies 0.65 Å inwards and 0.31 Å sideways from a site of Se, with 2 Mo at 1.92 and 1.96 Å. The two sites are 2.52 Å apart. The Cu and the O are 2.86 Å apart. Its moments are opposed (a broken-symmetry state), so this isn't a true gap between multiplets."}, {"higher_by_eV": {"HSE06": 0.07}, "net_spin_μB": 2, "structure": "One Cu lies 0.42 Å sideways from a site of Mo, with 4 Se at 2.42 Å and 4 Mo at 3.00 (×2) and 3.36 (×2) Å. From it, that site's other neighbours are 1 Se at 3.17 Å. One O lies 0.72 Å inwards and 0.27 Å sideways from a site of Se, with 2 Mo at 1.94 Å. The two sites are 2.51 Å apart. The Cu and the O are 2.74 Å apart. Its moments are opposed (a broken-symmetry state), so this isn't a true gap between multiplets."}]}, {"charge": -2, "method": "HSE06", "net_spin_μB": 3, "structure": "One Cu lies 0.48 Å sideways from a site of Mo, with 4 Se at 2.38 (×2) and 2.40 (×2) Å and 4 Mo at 2.95 (×2) and 3.35 (×2) Å. From it, that site's other neighbours are 1 Se at 3.31 Å. One O lies 0.76 Å inwards and 0.27 Å sideways from a site of Se, with 2 Mo at 1.94 Å. The two sites are 2.51 Å apart. The Cu and the O are 2.77 Å apart.", "largest_moments_μB": ["Mo 0.48", "Mo 0.46", "Mo 0.44", "Cu 0.40", "Mo 0.39", "Se 0.18", "Se 0.18"], "Bader_charges_e": ["Cu +0.53", "O -1.05"], "one_electron_levels_in_the_gap_eV": {"HSE06": ["0.08: up, filled, 52% on Se, 41% on Mo, 6% on O", "0.44: up, filled, 61% on Mo, 34% on Se", "0.55: up, filled, 53% on Mo, 43% on Se", "0.68: up, filled, 76% on Se, 15% on Cu, 9% on Mo", "0.81: up, filled, 62% on Mo, 28% on Se, 6% on Cu", "1.82: up, empty, 73% on Mo, 26% on Se", "0.14: down, filled, 60% on Se, 32% on Mo, 6% on O", "0.78: down, filled, 53% on Mo, 39% on Se, 8% on Cu", "1.68: down, empty, 64% on Mo, 31% on Se", "1.84: down, empty, 70% on Mo, 25% on Se"], "r²SCAN+rVV10 with spin–orbit coupling": ["0.09: filled", "0.14: filled", "0.44: filled", "0.57 (×2): filled", "0.70 (×2): filled", "1.02 (×2): empty", "1.22: empty"]}, "charge_correction_eV": 2.95, "nearest_atoms": ["Cu 0.00 -1.32 -0.02", "O 0.00 1.32 0.81", "Mo 1.49 2.10 -0.15", "Mo -1.50 2.09 -0.15", "Se -1.66 -1.78 1.63", "Se 1.66 -1.78 1.63", "Se 1.67 -1.82 -1.66", "Se -1.67 -1.82 -1.67", "Se 0.00 1.31 -2.03", "Mo -1.66 -3.76 0.00", "Mo 1.66 -3.76 0.00", "Se 3.11 1.07 1.54", "Se -3.12 1.07 1.55", "Se -1.60 3.90 1.58", "Se 1.60 3.91 1.58", "Mo -3.33 -0.88 -0.03", "Mo 3.33 -0.89 -0.03", "Mo 0.00 4.90 -0.08", "Se 0.00 -4.67 -1.64", "Se 0.00 -4.65 1.65"], "next_states_found": [{"higher_by_eV": {"HSE06": 0.04}, "net_spin_μB": 3, "structure": "One Cu lies 0.16 Å along the normal and 0.45 Å sideways from a site of Mo, with 5 Se at 2.40 (×2), 2.43 (×2) and 2.84 Å and 4 Mo at 3.00 (×2) and 3.41 (×2) Å. One O lies 0.65 Å inwards and 0.30 Å sideways from a site of Se, with 2 Mo at 1.94 Å. The two sites are 2.51 Å apart. The Cu and the O are 2.91 Å apart. Its moments are opposed (a broken-symmetry state), so this isn't a true gap between multiplets."}, {"higher_by_eV": {"HSE06": 0.05}, "net_spin_μB": 1, "structure": "One Cu lies 0.06 Å along the normal and 0.59 Å sideways from a site of Mo, with 4 Se at 2.30 Å and 4 Mo at 2.90 (×2) and 3.41 (×2) Å. From it, that site's other neighbours are 1 Se at 3.44 Å. One O lies 0.80 Å inwards and 0.24 Å sideways from a site of Se, with 2 Mo at 1.92 Å. The two sites are 2.51 Å apart. The Cu and the O are 2.82 Å apart. Its moments are opposed (a broken-symmetry state), so this isn't a true gap between multiplets."}]}], "lowest_neutral_shapes_of_the_search": [{"method": "r²SCAN+rVV10, roughly, in the small cell", "above_the_lowest_eV": 0.0, "net_spin_μB": 3, "structure": "One Cu lies 0.25 Å along the normal and 0.39 Å sideways from a site of Mo, with 5 Se at 2.41 (×2), 2.49 (×2) and 2.59 Å and 4 Mo at 3.02 (×2) and 3.40 (×2) Å. One O lies 0.58 Å inwards and 0.32 Å sideways from a site of Se, with 2 Mo at 1.96 Å. The two sites are 2.53 Å apart. The Cu and the O are 2.95 Å apart."}, {"method": "r²SCAN+rVV10, roughly, in the small cell", "above_the_lowest_eV": 0.02, "net_spin_μB": 1, "structure": "One Cu lies 0.56 Å sideways from a site of Mo, with 4 Se at 2.33 Å and 4 Mo at 2.92, 2.94, 3.38 and 3.42 Å. From it, that site's other neighbours are 1 Se at 3.30 Å. One O lies 0.74 Å inwards and 0.23 Å sideways from a site of Se, with 2 Mo at 1.95 Å. The two sites are 2.53 Å apart. The Cu and the O are 2.84 Å apart."}, {"method": "r²SCAN+rVV10, roughly, in the small cell", "above_the_lowest_eV": 0.15, "net_spin_μB": 1, "structure": "One Cu lies 0.57 Å along the normal and 0.41 Å sideways from a site of Mo, with 4 Se at 2.35, 2.37, 2.39 and 2.42 Å and 4 Mo at 3.00 (×2), 3.37 and 3.41 Å. From it, that site's other neighbours are 1 Se at 3.27 Å. One O lies 0.60 Å inwards and 0.33 Å sideways from a site of Se, with 2 Mo at 1.95 Å. The two sites are 2.52 Å apart. The Cu and the O are 2.98 Å apart."}, {"method": "r²SCAN+rVV10, roughly, in the small cell", "above_the_lowest_eV": 0.24, "net_spin_μB": 5, "structure": "One Cu lies 0.07 Å along the normal and 0.22 Å sideways from a site of Mo, with 1 O at 2.06 Å, 5 Se at 2.52, 2.54 (×2) and 2.58 (×2) Å and 4 Mo at 3.08 (×2) and 3.35 (×2) Å. One O lies 0.72 Å inwards and 0.12 Å sideways from a site of Se, with 2 Mo at 2.02 Å and 1 Cu at 2.06 Å. The two sites are 2.52 Å apart. The Cu and the O are 2.06 Å apart."}], "run_times": ["r²SCAN+rVV10 single point in our DFT code (48 atoms): 16 s on 4 vCPUs (AMD EPYC).", "r²SCAN+rVV10 rough relaxations of the search, up to eight in turn, in our DFT code, 24 runs (48 atoms): 120 to 3,714 s each on 4 vCPUs (AMD EPYC 9755).", "relaxations with a learned potential, and not DFT (48 atoms): 4 s on one shared H100.", "r²SCAN+rVV10 single point in our DFT code, 7 runs (108 atoms): 47 to 282 s each on 16 vCPUs (AMD EPYC, AMD EPYC 9755).", "r²SCAN+rVV10 relaxation in our DFT code, 20 runs (108 atoms): 172 to 1,985 s each on 16 vCPUs (AMD EPYC 9755).", "HSE06 single point in our DFT code (108 atoms): 20 s on one H200.", "HSE06 relaxation in our DFT code, 25 runs (108 atoms): 16 to 63 s each on one H100.", "HSE06 search for a lower electronic state in our DFT code, 10 runs (108 atoms): 61 to 208 s each on one H100.", "r²SCAN+rVV10 search for a lower electronic state in our DFT code, 9 runs (108 atoms): 692 to 6,150 s each on 16 vCPUs (AMD EPYC 9755).", "screened hybrid single point in our DFT code (108 atoms): 43 s on one H200.", "screened hybrid single point with a search for a lower electronic state in our DFT code, 5 runs (108 atoms): 134 to 189 s each on one H100.", "rev-vdW-DF2 single point in our DFT code (108 atoms): 37 s on 16 vCPUs (AMD EPYC).", "rev-vdW-DF2 relaxation with a search for a lower electronic state in our DFT code, 5 runs (108 atoms): 522 to 732 s each on 16 vCPUs (AMD EPYC 9755).", "r²SCAN+rVV10 spin–orbit single point in our DFT code (108 atoms): 20 s on one H200.", "r²SCAN+rVV10 spin–orbit single point with a search for a lower electronic state in our DFT code, 5 runs (108 atoms): 59 to 76 s each on one H100."]}